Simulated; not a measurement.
{"material": "amorphous SiO₂/largely crystalline HfO₂ with an oxide layer of 75% Ca and 25% La", "family": "dipole layers between amorphous silica and largely crystalline hafnia", "design": {"dopant": "La", "codopant": "Ca", "share": 75}, "added_cations_1e14_per_cm2": {"Ca": 5.44, "La": 1.81}, "method": "Learned potentials made this structure. NEP89 quenched the two films, and PET-MAD relaxed them, and then, with every mass set to 25 u, melted the middle of the stack at 5000 K, held it at 3200 K for 4.5 ps, cooled it to 1400 K in 9 ps and then to 100 K, and relaxed it. r²SCAN at 500 eV (PAW, Γ point, dipole correction) then relaxed it for up to 12 steps, towards 0.12 eV/Å. Atoms tagged 0 stayed where the potentials put them, and those tagged 2 moved as one body. The undoped stacks' and crystalline oxides' values were calculated beforehand in the DFT code, with the same PAW files. A threshold shift is the vacuum step of a blank, which is the same stack with a layer of HfO₂, less this stack's.", "check_against_measurements": "This method missed its check: for six elements, differences between mean shifts were 0.32 V off, where 0.25 was allowed and predicting no change gives 0.44. That supports a large change's direction, and not its size. The other quantities are unchecked. No measured shift was compared for Ca.", "limits": "There is no silicon channel, gate metal or fixed charge, and the layer was put at the interface by hand. The potentials have no explicit long-range electrostatics. PET-MAD's energies favour large dipoles more than r²SCAN's do, so it probably exaggerates differences between layers. The slab's free faces can set its gap. The melt's height is fixed by an assumed volume for each oxide, which the added thickness mostly repeats.", "note": "This is one small glass. Its step scatters from glass to glass by 0.6 to 1.2 V, depending on the layer, so only the mean of many is a prediction. A state's shares are as the DFT code divides it among the atoms, and another division would give other shares.", "zero_of_the_shifts": "The blank only adds HfO₂ to HfO₂, which should shift nothing, yet its vacuum step lies 0.26 ± 0.05 V from that of the stack with no layer, for an unknown cause. So the zero of these shifts is unsure by about that much, and those from the blank were mostly more negative than the measured ones.", "threshold_shift_of_all_cells_V": {"mean": -0.811, "standard_error": 0.077, "cells": 128, "mean_from_the_stack_with_no_layer": -0.547}, "r2SCAN": {"vacuum_step_hafnia_less_silica_eV": -0.115, "slab_gap_eV": 4.155, "highest_filled_state_shares": {"Si": 0.0, "O": 0.95, "Hf": 0.04, "La": 0.0, "Ca": 0.0}, "lowest_empty_state_shares": {"Si": 0.12, "O": 0.56, "Hf": 0.03, "La": 0.22, "Ca": 0.07}, "threshold_shift_V": -1.718, "largest_force_left_eV_per_angstrom": 0.112, "dopants": {"Ca": {"effective_coordination_number": 4.9, "oxygen_bond_angstrom": 2.301, "share_of_its_oxygens_on_Si": 0.58, "share_of_its_oxygens_on_Hf": 0.5}, "La": {"effective_coordination_number": 5.36, "oxygen_bond_angstrom": 2.401, "share_of_its_oxygens_on_Si": 0.73, "share_of_its_oxygens_on_Hf": 0.36}}, "Si_O_Si_bridges": 40, "oxygens_on_one_Si": 16, "O_O_bonds": 0}, "structure_from_the_learned_potentials": {"cell_angstrom": [10.5, 10.5, 29.0], "elements": "Si O O O O Si O Si O O O O O O O O Si O O O O Si Si O Si Si Si Si O O O O O O O O O Si O O O Si Si O O O Si O Si Si Si Si O O Si O O O O O O O Si Si O O Si Si O Si O O Hf O O O Hf O O Hf O Hf Hf Hf O O O Hf Hf Hf O O O O O O O O O O O Hf O Hf Hf O O O Hf Hf O Hf O Hf O O O O O Hf Hf O O O O O Hf O O O O Hf Hf O Hf O O O O O O O Hf Hf O O La Ca O Ca O O O O O Ca Ca La O Ca Ca", "tags": "11111001100110100000000001110111011111111100100110011011011010110000000121211111112121121212121212212222112111111121222221222111221221112222122211111111111111111", "positions_angstrom": [[2.597, 9.743, 11.019], [6.643, 4.493, 11.962], [5.78, 9.323, 12.872], [2.475, 8.136, 10.841], [4.018, 10.376, 10.445], [8.188, 0.898, 6.841], [1.486, 5.811, 5.193], [1.646, 3.849, 15.112], [0.082, 7.375, 11.653], [5.612, 6.841, 7.189], [10.018, 4.666, 8.452], [8.211, 3.558, 9.974], [10.022, 7.95, 15.192], [2.063, 1.444, 7.812], [8.781, 8.782, 10.4], [3.98, 1.221, 5.864], [5.26, 0.381, 6.435], [0.76, 6.857, 7.508], [5.217, 0.581, 8.035], [10.128, 4.132, 5.945], [8.543, 2.496, 7.168], [6.962, 6.324, 7.988], [1.515, 7.2, 6.102], [6.756, 0.891, 6.029], [4.861, 9.972, 9.143], [1.536, 6.828, 11.143], [9.198, 2.224, 10.33], [8.13, 1.285, 14.354], [9.312, 0.175, 5.867], [2.796, 5.036, 14.86], [8.466, 6.069, 11.01], [2.216, 5.985, 12.363], [3.102, 7.544, 6.315], [8.009, 0.016, 13.314], [1.418, 3.057, 13.75], [2.461, 10.182, 12.546], [6.291, 9.478, 9.774], [1.052, 8.122, 15.632], [1.471, 0.014, 10.136], [10.297, 1.706, 9.154], [6.549, 5.528, 9.37], [6.113, 3.287, 13.047], [1.259, 4.335, 5.906], [4.125, 8.691, 8.45], [1.448, 5.87, 9.829], [7.865, 5.227, 7.122], [2.407, 1.551, 6.182], [8.073, 7.954, 12.757], [8.98, 7.543, 11.442], [0.943, 5.465, 8.329], [9.067, 4.085, 7.201], [7.794, 9.161, 9.162], [5.592, 4.056, 14.369], [0.387, 9.993, 7.732], [7.229, 9.124, 13.55], [10.123, 2.715, 11.547], [1.448, 0.438, 5.486], [8.197, 1.05, 10.642], [4.333, 6.946, 13.803], [7.754, 7.709, 8.42], [2.028, 7.591, 14.402], [8.077, 10.421, 8.187], [7.461, 4.856, 10.557], [2.869, 6.291, 13.832], [0.643, 8.482, 5.549], [5.111, 9.277, 6.11], [0.287, 9.986, 6.108], [4.492, 8.036, 6.993], [2.027, 2.975, 5.448], [0.948, 0.635, 8.733], [1.867, 4.512, 7.409], [5.168, 2.213, 12.418], [8.507, 9.725, 22.269], [3.584, 4.55, 18.106], [4.626, 9.718, 23.755], [3.51, 7.719, 18.096], [10.272, 0.805, 19.611], [3.923, 1.647, 17.983], [7.564, 2.598, 13.534], [2.226, 6.155, 18.434], [7.483, 6.081, 16.346], [4.81, 7.837, 19.576], [0.672, 0.964, 23.366], [9.528, 6.165, 15.988], [7.392, 0.976, 21.986], [3.506, 6.176, 20.148], [5.999, 6.137, 19.737], [5.924, 0.971, 23.38], [7.618, 2.611, 18.566], [3.264, 6.21, 22.275], [4.072, 9.763, 19.919], [1.818, 9.712, 23.793], [6.112, 2.736, 20.024], [4.627, 6.213, 23.757], [0.744, 6.399, 19.762], [1.819, 6.209, 23.794], [3.509, 2.778, 20.166], [7.072, 6.225, 23.807], [1.822, 2.71, 23.793], [6.243, 4.151, 17.968], [4.677, 4.469, 21.792], [0.675, 7.962, 23.37], [4.673, 0.966, 21.794], [0.674, 4.462, 23.369], [2.207, 2.806, 18.486], [0.244, 4.578, 15.501], [4.63, 2.721, 23.748], [1.047, 4.476, 18.176], [4.895, 1.159, 19.639], [7.496, 6.094, 18.357], [9.155, 1.318, 18.016], [9.896, 8.024, 19.643], [1.191, 7.011, 16.825], [10.15, 4.483, 19.681], [9.92, 0.976, 21.782], [8.786, 4.41, 18.139], [9.924, 7.97, 21.786], [4.677, 7.961, 21.797], [9.877, 9.725, 23.74], [5.923, 4.472, 23.382], [8.51, 6.225, 22.275], [8.679, 6.163, 20.15], [7.395, 7.973, 21.989], [7.072, 2.723, 23.802], [7.069, 9.723, 23.799], [8.837, 9.731, 20.154], [4.929, 4.417, 19.657], [4.682, 9.908, 16.323], [2.146, 0.962, 21.978], [9.878, 6.22, 23.748], [8.735, 2.776, 20.178], [8.508, 2.726, 22.271], [3.263, 9.712, 22.276], [0.734, 2.712, 19.955], [6.501, 9.81, 16.885], [6.473, 0.769, 18.36], [9.921, 4.473, 21.786], [2.15, 7.96, 21.985], [7.394, 4.478, 21.991], [2.146, 4.461, 21.98], [6.361, 8.238, 18.227], [9.88, 2.721, 23.742], [5.925, 7.969, 23.384], [3.262, 2.713, 22.271], [1.298, 1.063, 18.19], [7.352, 0.912, 15.709], [6.627, 6.174, 14.244], [9.727, 3.848, 13.429], [0.746, 9.421, 19.289], [6.317, 0.617, 11.53], [1.58, 9.629, 15.875], [8.793, 5.681, 14.188], [6.968, 8.679, 15.086], [9.124, 7.304, 17.883], [2.208, 2.86, 16.268], [4.588, 3.391, 16.352], [2.718, 9.86, 17.907], [3.897, 9.291, 14.265], [9.703, 1.578, 14.443], [0.795, 1.272, 12.678], [0.215, 1.038, 16.319]]}, "structure_after_r2SCAN": {"cell_angstrom": [10.5, 10.5, 29.0], "elements": "Si O O O O Si O Si O O O O O O O O Si O O O O Si Si O Si Si Si Si O O O O O O O O O Si O O O Si Si O O O Si O Si Si Si Si O O Si O O O O O O O Si Si O O Si Si O Si O O Hf O O O Hf O O Hf O Hf Hf Hf O O O Hf Hf Hf O O O O O O O O O O O Hf O Hf Hf O O O Hf Hf O Hf O Hf O O O O O Hf Hf O O O O O Hf O O O O Hf Hf O Hf O O O O O O O Hf Hf O O La Ca O Ca O O O O O Ca Ca La O Ca Ca", "tags": "11111001100110100000000001110111011111111100100110011011011010110000000121211111112121121212121212212222112111111121222221222111221221112222122211111111111111111", "positions_angstrom": [[2.631, 9.774, 11.006], [6.745, 4.571, 11.966], [6.008, 9.486, 12.886], [2.533, 8.183, 10.74], [4.042, 10.427, 10.434], [8.188, 0.898, 6.841], [1.486, 5.811, 5.193], [1.958, 3.977, 15.05], [0.185, 7.409, 11.6], [5.612, 6.841, 7.189], [10.018, 4.666, 8.452], [8.282, 3.604, 9.986], [10.328, 8.111, 15.165], [2.063, 1.444, 7.812], [8.853, 8.814, 10.344], [3.98, 1.221, 5.864], [5.26, 0.381, 6.435], [0.76, 6.857, 7.508], [5.217, 0.581, 8.035], [10.128, 4.132, 5.945], [8.543, 2.496, 7.168], [6.962, 6.324, 7.988], [1.515, 7.2, 6.102], [6.756, 0.891, 6.029], [4.861, 9.972, 9.143], [1.637, 6.864, 11.097], [9.261, 2.262, 10.337], [8.381, 1.43, 14.32], [9.312, 0.175, 5.867], [3.068, 5.177, 14.759], [8.537, 6.137, 10.973], [2.388, 6.078, 12.305], [3.102, 7.544, 6.315], [8.267, 0.154, 13.287], [1.683, 3.165, 13.7], [2.542, 10.195, 12.535], [6.302, 9.482, 9.77], [1.365, 8.262, 15.587], [1.492, 0.045, 10.138], [10.314, 1.726, 9.127], [6.586, 5.536, 9.378], [6.32, 3.389, 13.106], [1.259, 4.335, 5.906], [4.125, 8.691, 8.45], [1.495, 5.87, 9.81], [7.865, 5.227, 7.122], [2.407, 1.551, 6.182], [8.246, 8.063, 12.73], [9.088, 7.596, 11.405], [0.943, 5.465, 8.329], [9.067, 4.085, 7.201], [7.806, 9.161, 9.156], [5.877, 4.197, 14.427], [0.387, 9.993, 7.732], [7.47, 9.277, 13.532], [10.22, 2.735, 11.529], [1.448, 0.438, 5.486], [8.24, 1.098, 10.608], [4.591, 7.073, 13.666], [7.754, 7.709, 8.42], [2.296, 7.723, 14.323], [8.077, 10.421, 8.187], [7.538, 4.909, 10.559], [3.125, 6.426, 13.732], [0.643, 8.482, 5.549], [5.111, 9.277, 6.11], [0.287, 9.986, 6.108], [4.492, 8.036, 6.993], [2.027, 2.975, 5.448], [0.948, 0.635, 8.733], [1.867, 4.512, 7.409], [5.347, 2.278, 12.579], [8.951, 9.876, 22.223], [3.972, 4.688, 18.048], [5.07, 9.869, 23.709], [3.898, 7.863, 18.047], [10.655, 0.97, 19.557], [4.303, 1.773, 17.944], [7.814, 2.747, 13.508], [2.626, 6.298, 18.373], [7.835, 6.228, 16.327], [5.194, 7.979, 19.534], [1.116, 1.115, 23.32], [9.852, 6.302, 15.936], [7.836, 1.127, 21.939], [3.912, 6.312, 20.088], [6.4, 6.288, 19.706], [6.368, 1.122, 23.333], [8.009, 2.763, 18.527], [3.708, 6.36, 22.228], [4.473, 9.91, 19.874], [2.261, 9.862, 23.747], [6.526, 2.881, 19.985], [5.07, 6.364, 23.71], [1.155, 6.554, 19.697], [2.262, 6.36, 23.747], [3.925, 2.93, 20.114], [7.515, 6.376, 23.761], [2.265, 2.861, 23.746], [6.621, 4.284, 17.929], [5.12, 4.62, 21.745], [1.118, 8.113, 23.324], [5.116, 1.117, 21.748], [1.117, 4.612, 23.323], [2.59, 2.957, 18.457], [0.547, 4.689, 15.455], [5.073, 2.872, 23.702], [1.43, 4.62, 18.126], [5.3, 1.306, 19.6], [7.891, 6.262, 18.344], [9.543, 1.473, 17.938], [10.316, 8.183, 19.597], [1.551, 7.145, 16.759], [10.553, 4.64, 19.633], [10.363, 1.127, 21.736], [9.171, 4.569, 18.105], [10.368, 8.121, 21.74], [5.12, 8.112, 21.751], [10.32, 9.876, 23.694], [6.367, 4.622, 23.335], [8.953, 6.376, 22.228], [9.098, 6.317, 20.103], [7.838, 8.124, 21.943], [7.516, 2.873, 23.755], [7.513, 9.874, 23.752], [9.248, 9.89, 20.1], [5.331, 4.565, 19.61], [4.994, 10.027, 16.302], [2.589, 1.112, 21.932], [10.322, 6.37, 23.702], [9.164, 2.895, 20.116], [8.951, 2.877, 22.224], [3.706, 9.863, 22.23], [1.151, 2.869, 19.921], [6.814, 9.958, 16.847], [6.854, 0.902, 18.321], [10.365, 4.624, 21.739], [2.594, 8.111, 21.938], [7.838, 4.629, 21.944], [2.59, 4.612, 21.933], [6.727, 8.388, 18.188], [10.324, 2.872, 23.696], [6.369, 8.12, 23.337], [3.706, 2.864, 22.225], [1.675, 1.22, 18.137], [7.576, 1.087, 15.666], [6.893, 6.307, 14.267], [9.997, 3.979, 13.399], [1.159, 9.574, 19.245], [6.368, 0.719, 11.489], [1.931, 9.758, 15.818], [9.086, 5.832, 14.136], [7.265, 8.822, 15.067], [9.508, 7.466, 17.839], [2.551, 2.999, 16.202], [4.973, 3.426, 16.376], [3.092, 10.012, 17.886], [4.116, 9.438, 14.266], [9.95, 1.728, 14.432], [0.997, 1.387, 12.671], [0.607, 1.246, 16.263]]}, "run_times": ["melt and quench of 2 cells with the learned potential PET-MAD, 64 runs (161 atoms): 1,942 to 5,912 s each on 4 vCPUs (AMD EPYC, Intel Xeon).", "r²SCAN relaxation, 128 runs (161 atoms): 113 to 760 s each on 16 vCPUs (AMD EPYC, Intel Xeon).", "HSE06 single point, 4 runs (161 atoms): 579 to 783 s each on 16 vCPUs (AMD EPYC, Intel Xeon)."]}